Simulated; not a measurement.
{"formula": "Hf3Fe2Au", "space_group": "P4/mmm", "property": "orbital make-up of the electronic states", "method": {"name": "r²SCAN, with Löwdin's projections of the states", "program": "our DFT code", "known_error": "In our tests on 61 crystals, our DFT code and VASP agreed within 0.05 eV on a centre and 1 point on a share nine times in ten, but another choice of orbitals often changes a share by 10 to 60% of itself, and typically moves a centre by 0.1 eV, or by 0.3 for an early metal's d and 0.7 for a metal's p."}, "notes": ["Our DFT code projects the states on free atoms' orbitals, made orthogonal by Löwdin's method, and our own script averages over energy, so counts and shares are approximate.", "A shell's centre is the mean energy of the middle 80% of its filled states, over all its element's atoms, and its marks are the means around their 10% and 90% points. Its count includes its share of the bonds, so a formally empty shell has one too.", "Energies are from the Fermi level, and states are counted down to −12 eV, or −17 for Hf 5d. A shell may have gaps between its marks, so its centre is a mean and needn't be a level. Weight in a distant band can pull a mark far out, and the centre too.", "Densities of states are of both spins, and are converged to about 5%, except beside narrow peaks and in dips. Those at the Fermi level are averaged over about 0.1 eV, so beside a steep edge they take in its tail.", "The rest of the states lies in shells that aren't named, such as most elements' outer s, or in no orbital, as between the atoms. Most metals' empty p shells aren't projected on, so their neighbours' counts and shares take in part of that weight.", "These states are calculated without spin–orbit coupling, which would split Au 5d and Hf 5d.", "The remaining notes are on the crystal's structure and ground state.", "r²SCAN puts the magnetic metals Cr, Fe and Co too low in energy beside many of their compounds, so one that has been made can seem unstable, most of all where that element is among its competing phases.", "r²SCAN can give a metal moments that are too large, or that the real one lacks, and can choose the wrong order."], "structure": {"cell": {"a": 3.197, "c": 10.014}, "sites": [["Hf", "1a", 0, 0, 0], ["Hf", "2g", 0, 0, 0.3098], ["Fe", "2h", 0.5, 0.5, 0.1622], ["Au", "1d", 0.5, 0.5, 0.5]], "relaxed_in": "r²SCAN", "starting_structure": "a calculated one from the Alexandria database"}, "values": {"filled_shells": {"Hf 5d": {"electrons_per_atom": 3.1, "centre_eV": -2.37, "lower_mark_eV": -5.1, "upper_mark_eV": -0.6}, "Fe 3d": {"electrons_per_atom": 6.9, "centre_eV": -1.73, "lower_mark_eV": -3.1, "upper_mark_eV": -0.6}, "Au 5d": {"electrons_per_atom": 9.5, "centre_eV": -5.46, "lower_mark_eV": -6.3, "upper_mark_eV": -3.7}}, "states_at_the_fermi_level_per_eV_per_atom": 0.56, "mean_states_per_eV_per_atom_in_ranges_from_the_fermi_level": {"−1.5 to 0 eV": 1.07, "−0.3 to 0 eV": 0.63, "0 to 0.3 eV": 0.57, "0 to 1.5 eV": 0.67}, "shares_at_the_fermi_level_percent": {"Hf 5d": 46, "Fe 3d": 27, "Au 5d": 4, "the rest": 23}, "states_at_the_fermi_level_per_eV_per_atom_of_its_element": {"Hf 5d": 0.51, "Fe 3d": 0.46, "Au 5d": 0.13}}, "ground_state": {"method": "r²SCAN", "program": "our DFT code", "energy_above_hull_meV_per_atom": 91, "magnetic_order": "antiferromagnetic"}, "notes_on_the_results": {"notes": ["Within 1.5 eV of the Fermi level the density of states, per eV and atom and averaged over about 0.1 eV, is highest (1.54) at the lower end of that range. Within 1.5 eV of the Fermi level it is lowest (0.52) at +0.25 eV."]}, "run_times": {"this_property": ["Our DFT code, r²SCAN single point with density of states (12 atoms, 363 k-points, 1,764-point k-mesh for the density of states, spin-polarised): 52 s on 16 vCPUs (AMD EPYC)."]}}